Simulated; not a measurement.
{"formula": "K2SeBr6", "space_group": "P4/mnc", "property": "point defect", "of": {"defect": "Te on Br's site", "site": ["Br", "8h", 0.2053, 0.2957, 0]}, "method": {"name": "r²SCAN+rVV10 supercell at one k-point, searched from several starting structures in PBEsol, corrected for its size, and set against HSE06's band edges", "program": "VASP 6.6.1, with our DFT code for the band edges and the permittivity, and pydefect 0.10.1 for the correction", "known_error": "Twenty-four acceptors' levels were 0.26 eV from measured ones on average, and mostly too deep; formation energies were 0.5 eV off for Schottky and Frenkel pairs, nearly all in halides, and a like calculation of neutral oxygen vacancies was 0.8 eV off."}, "notes": ["Only the nearest neighbours are listed, so longer bonds may be left out.", "The remaining notes are on the crystal's structure and ground state.", "The gap of a halide in r²SCAN+rVV10 is typically 25 to 35% too narrow, by our tests."], "caution": "Some of these results are doubtful; see the notes after them.", "structure": {"cell": {"a": 7.163, "c": 10.763}, "sites": [["K", "4d", 0, 0.5, 0.25], ["Se", "2a", 0, 0, 0], ["Br", "4e", 0, 0, 0.2403], ["Br", "8h", 0.2053, 0.2957, 0]], "relaxed_in": "r²SCAN+rVV10", "starting_structure": "a calculated one from the Materials Cloud three-dimensional crystals database, as copied in the data set Massive Atomic Diversity"}, "values": {"stable_charges": null, "transition_levels": null, "formation_energy_with_fermi_level_at_valence_band_top_eV": null, "formation_energy_with_fermi_level_in_mid_gap_eV": null}, "ground_state": {"method": "r²SCAN+rVV10", "program": "our DFT code", "energy_above_hull_meV_per_atom": 0, "magnetic_order": "none"}, "notes_on_the_results": {"notes": ["Charges from +1 to −1 were calculated, in a supercell of 54 atoms whose images lie 10.1 Å apart. There, at one mean-value k-point, away from Γ, VASP relaxed nine defect structures with PBEsol, and then, with r²SCAN+rVV10, the best at each charge that the defect held. A relaxation stops, often at its first step in the second functional, once it is predicted to gain under 4 meV more in the first or 8 meV in the second, and that gain is counted. One that runs out of steps may have up to 50 meV left. The size correction (after Kumagai and Oba) uses a static permittivity of 7.9 to 10.6 by axis. Of two sites it is on the one that is lowest at a charge of −1, by 0.19 eV in PBEsol. Its other charges were started only there, and on another site its levels may differ.", "The band edges are HSE06's, by our DFT code, 2.5 eV apart. Aligned by the mean electrostatic potential, HSE06's valence-band top lies 0.24 eV below r²SCAN+rVV10's, and its conduction-band bottom 0.23 eV above r²SCAN+rVV10's, whose gap is 2.01 eV with the supercell's settings. Unless it is said below, a deep level stays put while those edges move, so its depth changes by that edge's shift.", "The defect's levels aren't settled, since at a charge of +1 the whole cell rearranged. Started from the same rearrangement, the perfect supercell gains nothing that matters in PBEsol, so the rearrangement is the defect's own, and reaches too far for this cell.", "The study goes on without counting those runs of the defect, so none of the numbers below is settled. That leaves no calculated state at a charge of +1, though one there may be stable. It may lie far lower, so any formation energy below may be far too high, and any charge beyond those that were calculated is a guess. As the Fermi level rises through the gap, the defect's charge goes from 0 to −1. (0/−1) lies 1.90 eV above the valence-band top and 0.57 eV below the conduction-band bottom: its hole traps itself on and around one Se (one with 6 Br neighbours). That comes from the closed shell's own orbital, counted from the band edge, which avoids the self-interaction that spreads such a carrier. This level moves with that edge, so HSE06's shift is no part of its depth. A missing state could only deepen the acceptor level.", "At a charge of −1, it has 1 Se at 2.58 Å, 1 Br at 3.09 Å and 2 K at 3.63 Å, where Br had 1 Se at 2.58 Å and 2 K at 3.40 Å, and lies 0.4 Å off the site. At a charge of 0 the defect has the trapped hole. 43% of its orbital is on one Se, with 34% on one Br nearby. The Se's 6 bonds to Br, of 2.55 to 2.86 Å, change by between −0.06 and +1.13 Å. The Se moves 0.24 Å relative to those neighbours. A bond breaks between one Br and one Se, which part from 2.65 to 3.78 Å.", "Formation energy, not settled: 2.23 eV with the Fermi level in mid-gap (2.23 eV at the valence-band top and 1.66 eV at the conduction-band bottom), with chemical potentials, counted from the elements at 0 K, of −1.26 eV for Te and −0.30 eV for Br, in equilibrium with elemental Se, solid KBr from the Materials Project and solid K₂TeBr₆ from the Materials Project. By these energies the crystal can't form from Br₂ at 1000 K and 1 bar (−1.08 eV for Br), so the growth that needs the least of that gas is taken, whether or not it is the best.", "At a charge of 0 the defect can capture an electron from the conduction-band bottom, which frees 0.57 eV. Its luminescence isn't settled, since its levels aren't, so these numbers are only for information. The atoms then move, by 18.3 amu^½ Å in mass-weighted distance, and give 0.53 eV to phonons, so the emission peaks at 0.04 eV. Of that relaxation, 0.22 eV is the correction for the cell's size, mostly for the ions' polarisation beyond it. The motion and its forces are only those within the cell. By the forces that set off that motion, the phonons' mean energy is 19 meV, and so the Huang–Rhys factor is 28. That makes the band 0.24 eV wide at half its height in the cold, and 0.40 eV at 300 K. The two states' parabolas cross 0.00 eV up, which is the classical barrier to capture without light. Any error in HSE06's gap passes into these energies.", "At a charge of +1 at least one starting structure didn't settle, or rearranged the whole cell, and is left out.", "These further numbers aren't settled. A state at a charge of +1 isn't counted, since the whole cell rearranged. If it is counted, then by r²SCAN+rVV10's own states, at +1, 0 and −1, without the trapped one, (+1/0) lies 1.16 eV below the conduction-band bottom.", "Another form of this crystal is 2 meV per atom lower, so this one may be unstable to a distortion that this supercell can't hold."]}, "run_times": {"this_property": ["Our DFT code, r²SCAN single point, 2 runs (18 atoms): 12 s (36 k-points) and 15 s (72 k-points) on 4 vCPUs (AMD EPYC).", "Our DFT code, r²SCAN single point with band energies (18 atoms, 36 k-points, bands at 30 k-points): 11 s on 16 vCPUs (AMD EPYC).", "Our DFT code, r²SCAN single point with band energies (18 atoms, 36 k-points, bands at 13 k-points): 17 s on 4 vCPUs (AMD EPYC).", "Our DFT code, HSE06 single point (18 atoms, 32 k-points): 50 s on 32 vCPUs (Intel Xeon).", "Our DFT code, r²SCAN single point with band energies (18 atoms, 32 k-points, bands at 4 k-points): 13 s on 4 vCPUs (Intel Xeon).", "Our DFT code, r²SCAN DFPT Γ-point phonons, permittivity and Born charges with their ground state (18 atoms, 36 k-points, further k-points of its own for the field's response): 88 s on 16 vCPUs (Intel Xeon).", "pydefect, finite-size charge corrections, 18 runs: 2 to 3 s each on 4 vCPUs (AMD EPYC), summing to 40 s.", "Its runs, timed or not, include those on the perfect crystal, and any on an element, but not those behind its hull of competing phases."]}}